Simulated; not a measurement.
{"formula": "CaGa2Se4", "space_group": "I422", "property": "refractive index and optical absorption", "method": {"name": "r²SCAN+rVV10 by independent particles, moved to HSE06's gap, without excitons, local fields, phonons or spin–orbit coupling", "program": "dft", "known_error": "In our tests on 54 crystals with direct gaps over 1.2 eV, it missed the refractive index measured below the gap by 3% on average, while Abbe numbers were about a quarter too high, and absorption near the edge was often only half the measured."}, "notes": ["The onsets share the error of HSE06's gap. In our tests on 150 semiconductors to which it gave 1 to 4 eV, HSE06 missed the measured gap by 0.3 eV on average, and was up to about 1 eV too narrow in ionic ones.", "Coordinates of k are in the reciprocal axes of the conventional cell.", "The remaining notes are on the crystal's structure and ground state.", "The gap in r²SCAN+rVV10 is typically 20 to 30% too narrow, by our tests."], "values": {"refractive_index_at_long_wavelengths": 2.52, "electronic_permittivity": 6.36, "refractive_index_at_589_nm": 2.68, "refractive_index_at_589_nm_by_polarisation": {"across c": 2.59, "along c": 2.85}, "birefringence_at_long_wavelengths": 0.217, "birefringence_at_589_nm": 0.261, "abbe_number": 13, "onset_of_direct_absorption_at_1_per_μm_eV": 3.5, "onset_above_band_gap_eV": 0.87, "onset_of_direct_absorption_at_10_per_μm_eV": 3.75, "direct_absorption_at_589_nm_per_μm": 0, "efficiency_of_an_ideal_solar_cell_0.5_μm_thick_by_direct_absorption_percent": 1.3}, "structure": {"cell": {"a": 7.487, "c": 6.196}, "sites": [["Ca", "2a", 0, 0, 0], ["Ga", "4c", 0, 0.5, 0], ["Se", "8j", 0.1749, 0.6749, 0.25]], "relaxed_in": "r²SCAN+rVV10", "starting_structure": "a calculated one from the Alexandria database"}, "ground_state": {"method": "r²SCAN+rVV10", "program": "dft", "energy_above_hull_meV_per_atom": 34, "magnetic_order": "none"}, "notes_on_the_results": {"notes": ["Every transition is moved up by 0.63 eV, which makes the least direct gap 2.84 eV, as in HSE06. The band gap in HSE06 is 2.63 eV, and without phonons nothing is absorbed between the two.", "The transition across r²SCAN+rVV10's least direct gap, at the zone-boundary point k = (1, 0, 0), is forbidden or nearly so: its Kane energy 2|p|²/m is under 0.01 eV. The first transition at that point whose mean Kane energy is 1 eV or more lies 1.40 eV higher.", "Direct absorption that is under 1 per μm, but can still matter in a thick piece, begins at the least direct gap of 2.84 eV.", "Some polarisation reaches 1 per μm at 3.42 eV, and at 3.55 eV all of them do, a spread of 0.12 eV. By axis, it is first reached at 3.55 eV across c and 3.42 eV along c.", "Up to 10 eV, the mean ε₂, smoothed by 0.1 eV, has peaks of 11 at 5.3 eV and 11 at 6.1 eV.", "Sunlight (AM1.5G) offers 4.7 mA/cm² above the band gap of 2.63 eV, of which a film 500 nm thick on a mirror, with no reflection at its front, absorbs 0.6 by direct transitions. With only the radiative loss of a perfect absorber with that gap, a film's efficiency would be 1.3%.", "The remaining notes are on the crystal's structure and ground state.", "The crystal lies 34 meV per atom above another structure of this formula, a measured one (COD 1537523) in space group Fddd."]}, "run_times": {"this_property": ["HSE06 single point with band energies (7 atoms, 45 k-points, bands at 8 k-points): 15 s on 16 vCPUs (AMD EPYC).", "r²SCAN+rVV10 single point with independent-particle optics (7 atoms, 5×5×5 k-mesh, 88 bands, k·p interpolation between the k-points): 44 s on 4 vCPUs (AMD EPYC).", "r²SCAN+rVV10 single point with independent-particle optics (7 atoms, 5×5×5 k-mesh, 1 k-point for the optics, 18 empty bands): 18 s on 4 vCPUs (AMD EPYC).", "Together these used 8.1 vCPU-minutes."]}}